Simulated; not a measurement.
{"formula": "Ca2SiSe4", "space_group": "Pnma", "property": "refractive index and optical absorption", "method": {"name": "r²SCAN+rVV10 by independent particles, moved to HSE06's gap, without excitons, local fields, phonons or spin–orbit coupling", "program": "dft", "known_error": "In our tests on 54 crystals with direct gaps over 1.2 eV, it missed the refractive index measured below the gap by 3% on average, while Abbe numbers were about a quarter too high, and absorption near the edge was often only half the measured."}, "notes": ["The onsets share the error of HSE06's gap. In our tests on 150 semiconductors to which it gave 1 to 4 eV, HSE06 missed the measured gap by 0.3 eV on average, and was up to about 1 eV too narrow in ionic ones.", "Coordinates of k are in the reciprocal axes of the conventional cell.", "The remaining notes are on the crystal's structure and ground state.", "The gap in r²SCAN+rVV10 is typically 20 to 30% too narrow, by our tests."], "caution": "The crystal's structure or ground state is in some doubt; see the notes after the results.", "structure": {"cell": {"a": 14.038, "b": 8.527, "c": 6.521}, "sites": [["Ca", "4a", 0, 0, 0], ["Ca", "4c", 0.2275, 0.25, 0.4767], ["Si", "4c", 0.4074, 0.25, 0.9005], ["Se", "4c", 0.0586, 0.25, 0.7297], ["Se", "4c", 0.4085, 0.25, 0.2464], ["Se", "8d", 0.1702, 0.5399, 0.2606]], "relaxed_in": "r²SCAN+rVV10", "starting_structure": "a calculated one from the Materials Project"}, "values": {"refractive_index_at_long_wavelengths": 2.2, "electronic_permittivity": 4.86, "refractive_index_at_589_nm": 2.3, "refractive_index_at_589_nm_by_polarisation": {"along a": 2.29, "along b": 2.28, "along c": 2.34}, "birefringence_at_long_wavelengths": 0.049, "birefringence_at_589_nm": 0.058, "abbe_number": 17, "onset_of_direct_absorption_at_1_per_μm_eV": 3.82, "onset_above_band_gap_eV": 0.36, "onset_of_direct_absorption_at_10_per_μm_eV": 4.21, "direct_absorption_at_589_nm_per_μm": 0, "efficiency_of_an_ideal_solar_cell_0.5_μm_thick_by_direct_absorption_percent": 0.4}, "ground_state": {"method": "r²SCAN+rVV10", "program": "dft", "energy_above_hull_meV_per_atom": 8, "magnetic_order": "none"}, "notes_on_the_results": {"notes": ["Every transition is moved up by 0.61 eV, which makes the least direct gap 3.46 eV, as in HSE06. That is also its band gap.", "The transition across r²SCAN+rVV10's least direct gap, at a point near k = (0, 0, 0.43), is weak: its Kane energy 2|p|²/m is 0.07 eV, as a mean over polarisations (0.00 along a, 0.21 along b and 0.00 along c). The first transition at that point whose mean Kane energy is 1 eV or more lies 0.74 eV higher.", "Direct absorption that is under 1 per μm, but can still matter in a thick piece, begins at the least direct gap of 3.46 eV.", "Some polarisation reaches 1 per μm at 3.80 eV, and at 3.91 eV all of them do, a spread of 0.10 eV. By axis, it is first reached at 3.82 eV along a, 3.80 eV along b and 3.91 eV along c.", "Up to 10 eV, the mean ε₂, smoothed, has a peak of 8.9 at 6.9 eV.", "The remaining notes are on the crystal's structure and ground state.", "Learned potentials relaxed some other structures of this formula and put them higher, and DFT didn't calculate them, so one may still be lower."]}, "run_times": {"this_property": ["HSE06 single point with band energies (28 atoms, 18 k-points, bands at 3 k-points): 63 s on 32 vCPUs (AMD EPYC).", "r²SCAN+rVV10 single point with independent-particle optics, 2 runs (28 atoms, 24 k-points): 28 s (1 k-point for the optics, 99 empty bands) and 11 min (179 empty bands) on 16 vCPUs (AMD EPYC).", "Together these used 3.7 vCPU-hours."]}}